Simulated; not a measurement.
{"formula": "LaAuAl4", "space_group": "Cmcm", "property": "orbital make-up of the electronic states", "method": {"name": "r²SCAN, with Löwdin's projections of the states", "program": "our DFT code", "known_error": "In our tests on 61 crystals, our DFT code and VASP agreed within 0.05 eV on a centre and 1 point on a share nine times in ten, but another choice of orbitals often changes a share by 10 to 60% of itself, and typically moves a centre by 0.1 eV, or by 0.3 for an early metal's d and 0.7 for a metal's p."}, "notes": ["Our DFT code projects the states on free atoms' orbitals, made orthogonal by Löwdin's method, and our own script averages over energy, so counts and shares are approximate.", "A shell's centre is the mean energy of the middle 80% of its filled states, over all its element's atoms, and its marks are the means around their 10% and 90% points. Its count includes its share of the bonds, so a formally empty shell has one too.", "Energies are from the Fermi level, and states are counted down to −12 eV, or −17 for La 5d and Al 3p. A shell may have gaps between its marks, so its centre is a mean and needn't be a level. Weight in a distant band can pull a mark far out, and the centre too.", "Densities of states are of both spins, and are converged to about 5%, except beside narrow peaks and in dips. Those at the Fermi level are averaged over about 0.1 eV, so beside a steep edge they take in its tail.", "The rest of the states lies in shells that aren't named, such as most elements' outer s, or in no orbital, as between the atoms. Most metals' empty p shells aren't projected on, so their neighbours' counts and shares take in part of that weight.", "The d shell of La is wide enough to take in part of the neighbours' states, so its weight in the filled states and at the Fermi level can be too high.", "The f shell of La is empty in the free atom, so its count is mixed in from other states, and its weight in the filled states and at the Fermi level depends much on the projection.", "These states are calculated without spin–orbit coupling, which would split Au 5d."], "values": {"filled_shells": {"La 5d": {"electrons_per_atom": 2.6, "centre_eV": -2.61, "lower_mark_eV": -6.4, "upper_mark_eV": -0.6}, "La 4f": {"electrons_per_atom": 0.2, "centre_eV": -1.52, "lower_mark_eV": -4.8, "upper_mark_eV": -0.2}, "Au 5d": {"electrons_per_atom": 9.5, "centre_eV": -6.54, "lower_mark_eV": -7.4, "upper_mark_eV": -5.0}, "Al 3p": {"electrons_per_atom": 2.1, "centre_eV": -3.53, "lower_mark_eV": -7.8, "upper_mark_eV": -0.9}}, "states_at_the_fermi_level_per_eV_per_atom": 0.26, "mean_states_per_eV_per_atom_in_ranges_from_the_fermi_level": {"−1.5 to 0 eV": 0.31, "−0.3 to 0 eV": 0.27, "0 to 0.3 eV": 0.25, "0 to 1.5 eV": 0.47}, "shares_at_the_fermi_level_percent": {"Al 3p": 48, "La 5d": 24, "La 4f": 7, "Au 5d": 3, "the rest": 18}, "states_at_the_fermi_level_per_eV_per_atom_of_its_element": {"La 5d": 0.38, "La 4f": 0.1, "Au 5d": 0.053, "Al 3p": 0.19}}, "structure": {"cell": {"a": 4.324, "b": 16.132, "c": 6.858}, "sites": [["La", "4c", 0, 0.3876, 0.25], ["Au", "4c", 0, 0.7268, 0.25], ["Al", "4a", 0, 0, 0], ["Al", "4c", 0, 0.5719, 0.25], ["Al", "8f", 0, 0.1798, 0.0542]], "relaxed_in": "r²SCAN", "starting_structure": "a calculated one from the Alexandria database"}, "ground_state": {"method": "r²SCAN", "program": "our DFT code", "energy_above_hull_meV_per_atom": 94, "magnetic_order": "none"}, "notes_on_the_results": {"notes": ["Within 1.5 eV of the Fermi level the density of states, per eV and atom and averaged over about 0.1 eV, is highest (0.62) at +1.35 eV. Within 1.5 eV of the Fermi level it is lowest (0.22) at +0.10 eV."]}, "run_times": {"this_property": ["Our DFT code, r²SCAN single point with density of states (12 atoms, 405 k-points, 2,560-point k-mesh for the density of states): 29 s on 16 vCPUs (AMD EPYC)."]}}